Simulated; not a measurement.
{"formula": "C3H7O2N", "space_group": "P-1", "property": "band gap under pressure", "method": {"name": "r²SCAN+rVV10, from cells of slightly less and more volume with the shape and atoms relaxed, at 0 K", "program": "dft", "known_error": "In our tests of r²SCAN on nine mostly stiff crystals without moments, the gap's dE/d ln V was on average 1.0 eV from the measured one and its dE/dP 7 meV per GPa, though a soft crystal's error per GPa can be many times that."}, "notes": ["Its molecules, chains or layers are only weakly bound to one another, so the modulus, and any slope per GPa, is rough.", "The remaining notes are on the crystal's structure and ground state.", "In a crystal of molecules, the gap in r²SCAN+rVV10 was typically 35 to 45% narrower than by G₀W₀ in our tests."], "caution": "Some of these results are doubtful; see the notes after them.", "values": {"gap_slope_with_pressure_meV_per_GPa": 52.2, "gap_slope_with_log_volume_eV": -0.52, "least_direct_gap_slope_with_log_volume_eV": -1.32, "hydrostatic_bulk_modulus_GPa": 9.9}, "structure": {"cell": {"a": 4.925, "b": 7.042, "c": 7.027, "alpha": 79.57, "beta": 72.49, "gamma": 77.51}, "sites": [["C", "2i", 0.0402, 0.2712, 0.3417], ["C", "2i", 0.0755, 0.2159, 0.8589], ["C", "2i", 0.173, 0.4075, 0.7622], ["H", "2i", -0.082, 0.2315, 0.0049], ["H", "2i", -0.0228, 0.1606, 0.7647], ["H", "2i", 0.2655, 0.0134, 0.4296], ["H", "2i", 0.2744, 0.4622, 0.855], ["H", "2i", 0.2613, 0.1073, 0.8823], ["H", "2i", 0.3252, 0.3965, 0.6138], ["H", "2i", 0.4692, 0.2007, 0.3275], ["O", "2i", 0.0837, 0.4525, 0.2583], ["O", "2i", 0.2023, 0.7754, 0.5977], ["N", "2i", 0.2857, 0.1473, 0.3481]], "relaxed_in": "r²SCAN+rVV10", "starting_structure": "a measured one from the Crystallography Open Database"}, "ground_state": {"method": "r²SCAN+rVV10", "program": "dft", "energy_above_hull_meV_per_atom": 107, "band_gap_eV": 6.34, "magnetic_order": "none"}, "notes_on_the_results": {"notes": ["With 2% less and more volume (steps of 0.02 in ln V), and the shape and atoms relaxed, the pressure changes by +0.21 and −0.18 GPa, which is a bulk modulus of 9.9 GPa. Each 1% of volume changes a by 0.33%, b by 0.06% and c by 0.49%, and the angles too.", "The r²SCAN+rVV10 gap changes by +10 meV when squeezed and by −11 meV when stretched, so dE/d ln V is −0.52 eV and dE/dP is 52.2 meV per GPa.", "The least direct gap changes by +25 meV when squeezed and by −28 meV when stretched, so its dE/d ln V is −1.32 eV and its dE/dP is 133.7 meV per GPa.", "A slope of under 1 eV in the volume is within the method's error, so even its sign is unsure.", "The remaining notes are on the crystal's structure and ground state.", "Its volume ends 13% smaller and its cell's c ends 9% shorter than in the measured structure from which it began. The calculation leaves out thermal and zero-point expansion.", "Another structure of this formula, a measured one (COD 4501605) in space group Pna2_1, made of separate C₃H₇O₂N molecules whose atoms are bonded differently, lies 32 meV per atom below the crystal."]}, "run_times": {"this_property": ["r²SCAN+rVV10 relaxation in a fixed cell, 11 runs (26 atoms, 192 k-points): from 11 s (6 steps) to 68 s (10 steps) on 16 vCPUs, summing to 6.3 min.", "r²SCAN+rVV10 single point with band energies, 3 runs (26 atoms): from 4 s (45 k-points, bands at 84 k-points) to 7 s (60 k-points, bands at 84 k-points) on 16 vCPUs, summing to 16 s.", "Together these used 1.8 vCPU-hours."]}}